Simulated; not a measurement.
{"formula": "Ti2IrGa", "space_group": "F-43m", "property": "optical response and colour of a metal", "method": {"name": "r²SCAN", "program": "dft", "known_error": "In our tests on 21 metals, its reflectance near 633 nm missed the measured one by 4 percentage points in the median, but by 19 to 28 in copper, TiN and AuAl₂, and in an earlier test by 38 in VN."}, "notes": ["The spectrum is that of independent particles, without local fields or spin–orbit coupling. The free electrons' damping isn't calculated, but taken as 0.1 eV. The transitions between bands are smeared by 0.1 eV, and their lifetimes, which would smooth peaks and dips, are left out.", "A reflectance is a flat surface's at normal incidence, and the colour is that of its mirror reflection in daylight. They and ε are means over polarisations. The film is free-standing and has that mean ε, and the sunlight is AM1.5G. The sphere is far smaller than the wavelength, and a value for a range is a mean over photon energy.", "These are the figures of the magnetic order that is given, and can change much with that order. The plasma energy and colour can be far off if the moments are false.", "The lowest plasmon is taken as the first energy at which ε₁ rises through zero with an ε₂ under 2, or under 5 if that zero is sharp. The strongest peak of energy loss can lie far higher. Over 8 eV ε₁ often grazes zero, so the plasmon can be many eV wide, and another zero could have counted. Its energy hasn't been tested against measurement.", "The remaining notes are on the crystal's structure and ground state.", "r²SCAN can give a metal moments that are too large, or that the real one lacks, and can choose the wrong order."], "values": {"unscreened_plasma_energy_of_free_electrons_eV": 2.62, "lowest_plasmon_eV": 17.16, "interband_onset_eV": null, "reflectance_percent": {"450 nm": 54, "550 nm": 55, "633 nm": 56, "650 nm": 56}, "permittivity_at_633_nm": {"ε1": 21, "ε2": 31}, "interband_ε2": {"0.5 eV": 26, "0.75 eV": 14, "1 eV": 1.1, "1.25 eV": 2.0, "1.5 eV": 7.6, "2 eV": 31, "3 eV": 21, "5 eV": 13}, "colour_CIELAB": {"L*": 79, "a*": 1, "b*": 1, "C*": 1}, "sunlight_absorbed_by_an_opaque_piece_percent": 49, "daylight_through_a_10_nm_film_percent": 14, "absorption_of_a_small_sphere_in_water_um2_per_um3": {"400 to 700 nm": 8.3, "700 to 1350 nm": 1.0}, "mean_interband_ε2_from_800_to_2500_nm": 8.5}, "structure": {"cell": {"a": 6.209}, "sites": [["Ti", "4a", 0, 0, 0], ["Ti", "4c", 0.25, 0.25, 0.25], ["Ir", "4b", 0.5, 0.5, 0.5], ["Ga", "4d", 0.75, 0.75, 0.75]], "relaxed_in": "r²SCAN", "starting_structure": "a calculated one from the Open Quantum Materials Database"}, "ground_state": {"method": "r²SCAN", "program": "dft", "energy_above_hull_meV_per_atom": 38, "magnetic_order": "ferromagnetic"}, "notes_on_the_results": {"notes": ["The mean ε₁ first rises through zero at 0.83 eV, but with an ε₂ of 8.5 that is too damped to count as a plasmon. The lowest zero that is sharp, or has little loss, is the plasmon at 17.16 eV.", "Up to 8 eV, the mean ε₂ of the transitions between bands has local peaks of 31 at 2.0 eV and 20 at 4.0 eV. It is already over 1 at 0.3 eV, the lowest energy that is looked at, so no onset is given. A clear window, in which it stays under 1 just above the plasmon, is looked for only where the plasmon lies under 5 eV.", "Between 0.5 and 5 eV, a small sphere of it in water absorbs with its most prominent peak at 0.84 eV, where its cross-section for each volume is 9.1 μm² per μm³ and ε is 0.50 + 7.9i. By 5 eV that cross-section has risen further, to 42. The sphere's plasmon needs ε₁ near −3.5 and a small ε₂."]}, "run_times": {"this_property": ["r²SCAN single point with independent-particle optics (4 atoms, 15×15×15 k-mesh, 63 bands, k·p interpolation between the k-points, spin-polarised): 88 s on 4 vCPUs (Intel Xeon)."]}}